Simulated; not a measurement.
{"material": "amorphous Hf₀.₆Si₀.₄O₂ on GaAs", "family": "amorphous insulators on silicon, germanium and other cubic channels", "design": {"channel": "GaAs", "host": "Hf", "guest": "Si", "share": 0.4, "nitrogen": 0}, "what": "one periodic stack of amorphous Hf₀.₆Si₀.₄O₂ and GaAs(001), with two interfaces", "formula": "Ga48Hf27As40O102Si18", "method": "A stack is periodic, with two abrupt interfaces on GaAs(001), and has no native oxide, interlayer, hydrogen or fixed charge. Both of the channel's faces end in Ga. The insulator has just enough extra anions to take the electrons of the faces' cut bonds. The insulator was melted and quenched between the faces by the learned potential PET-MAD, with every mass set to 25 u, under restraints that keep the channel whole, its back bonds free of anions, the anions apart and the film unpolarised. Then r²SCAN relaxed it for up to about eight steps at one k-point, with the channel's inner planes held, and lined up the two sides by the potentials at their atoms. The insulator's edges are medians over 6 cells of the glass alone, which PET-MAD quenched and r²SCAN relaxed. They are from PBE0 with 1/ε∞ of exact exchange, in one snapshot of PET-MAD's zero-point and 300 K vibrations. The channel's edges are HSE06's at r²SCAN's lattice, with the valence edge raised as spin–orbit coupling raises r²SCAN's. The code is our DFT code, but for the channel's lattice and spin–orbit shift and the glass's ε∞, which are VASP's.", "check_against_measurements": {"summary": "This method failed its check, against internal photoemission from one group on 12 channels and photoemission from seven groups on silicon. Between channels, a change in the insulator's conduction edge over the channel's valence edge was 0.68 eV off (root mean square), where 0.5 was allowed and predicting no change gives 0.70. A change of insulator was 0.69 eV off for electrons, against 0.64, and 0.87 for holes, against 0.92. Without silica, both were about twice as far off as predicting no change. Against internal photoemission, the conduction edges of insulators other than silica lay 0.5 eV too low on silicon, on average, and 0.5 eV too high on germanium. Barriers for holes were 0.7 eV too high on average, and Al₂O₃'s and HfO₂'s on silicon 0.9 to 2.3 eV too high. Nine of the alloy channels weren't compared, SiGe among them. The channel's gap, which the barrier for electrons subtracts, is unchecked, as are the density, the permittivity and the bonds.", "properties": {}}, "caveats": ["The potential feels no long-range field, and it sets where the ions near the interface end up, and so the interface's dipole. Melting eight pairs again in r²SCAN moved their mean barriers by up to 0.7 eV, and the standard errors leave that out.", "A stack has a gap if r²SCAN gives it over 0.3 eV at its one k-point. The others are averaged in, and the mean is unsound if they are the majority.", "By our own rule, a cell is partly crystallised if its cations' strongest Bragg peak is over half a perfect crystal's. Glassy ones have 0.15 to 0.4 of it, and some lie between.", "The hybrid's gaps of these glasses can miss those of real films by about 2 eV either way. Silica's is 9.9 eV against a measured 8.9 (Afanas'ev and Stesmans, 2000)."], "this_stack": {"electron_barrier_ev": 2.26, "hole_barrier_ev": 3.886, "r2scan_gap_at_one_k_point_ev": 1.72}, "mean_of_all_stacks": {"electron_barrier_ev": 2.735, "hole_barrier_ev": 3.408, "percent_with_a_gap": 100.0}, "partly_crystallised": false, "strongest_bragg_peak_of_the_cations": 0.207, "mean_atom_of_the_channel_faces": {"bonds_to_insulator_anions": 2.062, "bonds_to_insulator_cations": 0.062, "bonds_along_the_face": 0.0, "share_with_under_four_bonds": 0.0}, "largest_force_left_ev_angstrom": 0.121, "quench_ps": 14.1, "structure_from_learned_potential": {"lattice_angstrom": [[11.336, 0.0, 0.0], [0.0, 11.336, 0.0], [0.0, 0.0, 31.981]], "sites_fractional": [["Ga", 0.9701, 0.9571, 0.4436], ["Ga", 0.2416, 0.2383, 0.4479], ["Ga", 0.0129, 0.5223, 0.457], ["Ga", 0.2196, 0.7494, 0.4473], ["Ga", 0.507, 0.0235, 0.4395], ["Ga", 0.7365, 0.2503, 0.4453], ["Ga", 0.53, 0.5231, 0.4485], ["Ga", 0.755, 0.7343, 0.4355], ["As", 0.1242, 0.3784, 0.4046], ["As", 0.3715, 0.1324, 0.3968], ["As", 0.1172, 0.8706, 0.3958], ["As", 0.3706, 0.6269, 0.4082], ["As", 0.6206, 0.3779, 0.3986], ["As", 0.8734, 0.123, 0.4045], ["As", 0.6242, 0.8759, 0.4007], ["As", 0.8853, 0.6095, 0.3965], ["Ga", 0.0038, 0.253, 0.358], ["Ga", 0.2491, 0.0004, 0.3545], ["Ga", 0.9961, 0.7445, 0.3527], ["Ga", 0.2502, 0.4948, 0.3584], ["Ga", 0.4995, 0.2526, 0.3536], ["Ga", 0.751, 0.0021, 0.3559], ["Ga", 0.4944, 0.749, 0.3575], ["Ga", 0.7493, 0.4959, 0.354], ["As", 0.125, 0.125, 0.3102], ["As", 0.375, 0.375, 0.3102], ["As", 0.125, 0.625, 0.3102], ["As", 0.375, 0.875, 0.3102], ["As", 0.625, 0.125, 0.3102], ["As", 0.875, 0.375, 0.3102], ["As", 0.625, 0.625, 0.3102], ["As", 0.875, 0.875, 0.3102], ["Ga", 0.0, 0.0, 0.2659], ["Ga", 0.25, 0.25, 0.2659], ["Ga", 0.0, 0.5, 0.2659], ["Ga", 0.25, 0.75, 0.2659], ["Ga", 0.5, 0.0, 0.2659], ["Ga", 0.75, 0.25, 0.2659], ["Ga", 0.5, 0.5, 0.2659], ["Ga", 0.75, 0.75, 0.2659], ["As", 0.125, 0.375, 0.2215], ["As", 0.375, 0.125, 0.2215], ["As", 0.125, 0.875, 0.2215], ["As", 0.375, 0.625, 0.2215], ["As", 0.625, 0.375, 0.2215], ["As", 0.875, 0.125, 0.2215], ["As", 0.625, 0.875, 0.2215], ["As", 0.875, 0.625, 0.2215], ["Ga", 0.0, 0.25, 0.1772], ["Ga", 0.25, 0.0, 0.1772], ["Ga", 0.0, 0.75, 0.1772], ["Ga", 0.25, 0.5, 0.1772], ["Ga", 0.5, 0.25, 0.1772], ["Ga", 0.75, 0.0, 0.1772], ["Ga", 0.5, 0.75, 0.1772], ["Ga", 0.75, 0.5, 0.1772], ["As", 0.125, 0.125, 0.1329], ["As", 0.375, 0.375, 0.1329], ["As", 0.125, 0.625, 0.1329], ["As", 0.375, 0.875, 0.1329], ["As", 0.625, 0.125, 0.1329], ["As", 0.875, 0.375, 0.1329], ["As", 0.625, 0.625, 0.1329], ["As", 0.875, 0.875, 0.1329], ["Ga", 0.0103, 0.9958, 0.0895], ["Ga", 0.2436, 0.2538, 0.0896], ["Ga", 0.0025, 0.5025, 0.0886], ["Ga", 0.2567, 0.7439, 0.0857], ["Ga", 0.5035, 0.998, 0.0901], ["Ga", 0.7485, 0.2511, 0.09], ["Ga", 0.5046, 0.4978, 0.0863], ["Ga", 0.7534, 0.7465, 0.0894], ["As", 0.1346, 0.3871, 0.0424], ["As", 0.3687, 0.1215, 0.0502], ["As", 0.13, 0.8716, 0.0419], ["As", 0.3937, 0.6259, 0.0376], ["As", 0.6285, 0.3674, 0.042], ["As", 0.893, 0.1394, 0.051], ["As", 0.6414, 0.8849, 0.0468], ["As", 0.8746, 0.6211, 0.0451], ["Ga", 0.9833, 0.2847, 0.0032], ["Ga", 0.2843, 0.9755, 0.0033], ["Ga", 0.9781, 0.7666, 0.0021], ["Ga", 0.2858, 0.4777, 0.995], ["Ga", 0.4839, 0.2427, 0.0052], ["Ga", 0.7887, 0.004, 0.0088], ["Ga", 0.5252, 0.7695, 0.9981], ["Ga", 0.7605, 0.4902, 0.9981], ["O", 0.7387, 0.647, 0.6429], ["O", 0.4249, 0.8899, 0.8794], ["O", 0.4731, 0.1637, 0.8698], ["O", 0.5783, 0.81, 0.9441], ["O", 0.0341, 0.683, 0.9596], ["Si", 0.9102, 0.4931, 0.8702], ["O", 0.3634, 0.5402, 0.6439], ["O", 0.3148, 0.0414, 0.8086], ["O", 0.2353, 0.9399, 0.6376], ["O", 0.6509, 0.0428, 0.5412], ["O", 0.4461, 0.9454, 0.5901], ["Hf", 0.9593, 0.028, 0.5501], ["O", 0.9571, 0.0672, 0.6687], ["Hf", 0.0419, 0.0978, 0.73], ["O", 0.7168, 0.5991, 0.7758], ["O", 0.0356, 0.1959, 0.5633], ["Hf", 0.734, 0.1381, 0.7643], ["O", 0.2976, 0.2517, 0.583], ["O", 0.8832, 0.1415, 0.5101], ["Hf", 0.1964, 0.713, 0.8334], ["O", 0.7874, 0.5485, 0.887], ["O", 0.1037, 0.9461, 0.6951], ["O", 0.634, 0.0889, 0.6291], ["Hf", 0.5612, 0.0306, 0.6875], ["Hf", 0.4458, 0.539, 0.8453], ["O", 0.4732, 0.4283, 0.8896], ["O", 0.8012, 0.4018, 0.5631], ["O", 0.2207, 0.1105, 0.7303], ["O", 0.8724, 0.8813, 0.983], ["O", 0.9093, 0.1127, 0.8845], ["O", 0.7369, 0.3452, 0.6624], ["O", 0.4197, 0.8957, 0.9879], ["O", 0.9708, 0.6702, 0.5752], ["Si", 0.5303, 0.8362, 0.7532], ["O", 0.0335, 0.5201, 0.73], ["Hf", 0.8232, 0.1653, 0.6481], ["O", 0.8791, 0.0166, 0.7501], ["Hf", 0.7352, 0.496, 0.614], ["O", 0.6226, 0.1459, 0.467], ["O", 0.6021, 0.49, 0.7143], ["O", 0.3927, 0.3598, 0.9772], ["Hf", 0.9235, 0.3077, 0.5272], ["Si", 0.2271, 0.543, 0.6562], ["O", 0.0974, 0.6663, 0.4766], ["O", 0.9308, 0.5188, 0.6353], ["O", 0.0189, 0.2104, 0.9535], ["O", 0.5343, 0.8608, 0.8043], ["O", 0.0646, 0.4374, 0.5753], ["Hf", 0.4066, 0.3597, 0.5357], ["Hf", 0.4453, 0.15, 0.8014], ["O", 0.1689, 0.6907, 0.892], ["Si", 0.2419, 0.3853, 0.8063], ["O", 0.8932, 0.7502, 0.745], ["O", 0.1585, 0.1323, 0.6368], ["Hf", 0.9601, 0.744, 0.5126], ["Si", 0.1657, 0.5582, 0.7433], ["O", 0.5235, 0.6964, 0.745], ["O", 0.8469, 0.8538, 0.655], ["O", 0.0482, 0.9603, 0.9309], ["Si", 0.179, 0.0195, 0.8216], ["O", 0.5448, 0.4567, 0.503], ["O", 0.6954, 0.2971, 0.745], ["O", 0.3154, 0.3264, 0.4877], ["O", 0.5147, 0.5041, 0.7918], ["O", 0.0183, 0.5235, 0.9011], ["Hf", 0.993, 0.2094, 0.8355], ["O", 0.6881, 0.602, 0.9663], ["O", 0.2113, 0.5287, 0.9489], ["Si", 0.2009, 0.9831, 0.4995], ["O", 0.6516, 0.8968, 0.7339], ["Si", 0.5895, 0.5725, 0.756], ["Hf", 0.1312, 0.2871, 0.6043], ["Hf", 0.8812, 0.9558, 0.9219], ["Hf", 0.4807, 0.9681, 0.9315], ["Hf", 0.6975, 0.6852, 0.9118], ["O", 0.5154, 0.2224, 0.5407], ["O", 0.1613, 0.8796, 0.8272], ["O", 0.2288, 0.0175, 0.5476], ["Hf", 0.4107, 0.2838, 0.9172], ["O", 0.5626, 0.4814, 0.608], ["O", 0.2279, 0.6078, 0.7017], ["O", 0.8607, 0.2073, 0.7989], ["O", 0.7306, 0.0994, 0.6987], ["O", 0.4205, 0.9072, 0.7321], ["O", 0.0724, 0.0783, 0.7937], ["Hf", 0.8423, 0.2408, 0.9237], ["O", 0.2677, 0.8667, 0.4831], ["O", 0.6865, 0.2395, 0.895], ["O", 0.121, 0.3229, 0.8197], ["O", 0.6595, 0.625, 0.4656], ["O", 0.833, 0.467, 0.7188], ["O", 0.4963, 0.1546, 0.9548], ["O", 0.0523, 0.9358, 0.5011], ["Hf", 0.3149, 0.0618, 0.5992], ["Hf", 0.9795, 0.3995, 0.6842], ["Hf", 0.1448, 0.1092, 0.9245], ["O", 0.458, 0.0272, 0.4944], ["O", 0.8202, 0.0674, 0.5936], ["O", 0.7308, 0.6201, 0.5641], ["Hf", 0.7232, 0.5134, 0.5135], ["O", 0.2475, 0.2549, 0.9131], ["O", 0.1847, 0.0982, 0.4704], ["Si", 0.0294, 0.5574, 0.6001], ["O", 0.6307, 0.0116, 0.8977], ["O", 0.4036, 0.083, 0.6651], ["O", 0.1403, 0.6543, 0.7791], ["O", 0.6615, 0.8716, 0.5946], ["O", 0.2873, 0.0288, 0.9479], ["Si", 0.4469, 0.5649, 0.6032], ["O", 0.7952, 0.0867, 0.957], ["O", 0.1425, 0.0966, 0.8628], ["O", 0.3573, 0.2986, 0.8066], ["O", 0.5363, 0.8707, 0.6611], ["O", 0.8816, 0.595, 0.4963], ["O", 0.4821, 0.7065, 0.6021], ["O", 0.5575, 0.6897, 0.8661], ["O", 0.9879, 0.2594, 0.7207], ["O", 0.8519, 0.3624, 0.9745], ["O", 0.2349, 0.4433, 0.7598], ["Si", 0.6836, 0.018, 0.5884], ["O", 0.3739, 0.5151, 0.5639], ["Si", 0.5197, 0.8407, 0.6123], ["O", 0.2737, 0.5021, 0.8362], ["Si", 0.6179, 0.1335, 0.8721], ["O", 0.8137, 0.8068, 0.9005], ["Hf", 0.2882, 0.984, 0.6983], ["O", 0.784, 0.3582, 0.4851], ["O", 0.1455, 0.614, 0.6231], ["O", 0.8738, 0.828, 0.4638], ["O", 0.5367, 0.1132, 0.7483], ["O", 0.372, 0.7129, 0.8296], ["Hf", 0.8141, 0.7594, 0.604], ["Hf", 0.8265, 0.8813, 0.7146], ["O", 0.9558, 0.2816, 0.6365], ["Si", 0.5587, 0.1147, 0.5124], ["Si", 0.4785, 0.8007, 0.8459], ["Hf", 0.8874, 0.5871, 0.7651], ["O", 0.0264, 0.3926, 0.4903], ["O", 0.6327, 0.1235, 0.8207], ["O", 0.8716, 0.8615, 0.55], ["O", 0.1567, 0.4127, 0.6593], ["Si", 0.7094, 0.3956, 0.71], ["O", 0.031, 0.9564, 0.6022], ["O", 0.9351, 0.5378, 0.8226], ["Si", 0.1087, 0.6062, 0.9272], ["Si", 0.087, 0.0012, 0.645], ["O", 0.9111, 0.3449, 0.8743]]}, "structure_after_r2scan": {"lattice_angstrom": [[11.336, 0.0, 0.0], [0.0, 11.336, 0.0], [0.0, 0.0, 31.981]], "sites_fractional": [["Ga", 0.9662, 0.9586, 0.4416], ["Ga", 0.2373, 0.2367, 0.4456], ["Ga", 0.006, 0.5237, 0.4528], ["Ga", 0.2122, 0.75, 0.4466], ["Ga", 0.5042, 0.0232, 0.4376], ["Ga", 0.7332, 0.2481, 0.4459], ["Ga", 0.5222, 0.5235, 0.4458], ["Ga", 0.7487, 0.7354, 0.4342], ["As", 0.1222, 0.3788, 0.4032], ["As", 0.3696, 0.1331, 0.3957], ["As", 0.1137, 0.872, 0.3948], ["As", 0.3645, 0.6288, 0.4071], ["As", 0.6182, 0.3769, 0.3983], ["As", 0.871, 0.1249, 0.4042], ["As", 0.6207, 0.8771, 0.3995], ["As", 0.8798, 0.6112, 0.3953], ["Ga", 0.002, 0.2522, 0.3575], ["Ga", 0.2481, 0.9996, 0.3542], ["Ga", 0.9949, 0.7437, 0.3523], ["Ga", 0.2491, 0.4953, 0.3575], ["Ga", 0.4992, 0.2523, 0.3532], ["Ga", 0.7505, 0.0023, 0.3557], ["Ga", 0.4926, 0.748, 0.357], ["Ga", 0.7465, 0.4935, 0.3536], ["As", 0.125, 0.125, 0.3102], ["As", 0.375, 0.375, 0.3102], ["As", 0.125, 0.625, 0.3102], ["As", 0.375, 0.875, 0.3102], ["As", 0.625, 0.125, 0.3102], ["As", 0.875, 0.375, 0.3102], ["As", 0.625, 0.625, 0.3102], ["As", 0.875, 0.875, 0.3102], ["Ga", 0.0, 0.0, 0.2659], ["Ga", 0.25, 0.25, 0.2659], ["Ga", 0.0, 0.5, 0.2659], ["Ga", 0.25, 0.75, 0.2659], ["Ga", 0.5, 0.0, 0.2659], ["Ga", 0.75, 0.25, 0.2659], ["Ga", 0.5, 0.5, 0.2659], ["Ga", 0.75, 0.75, 0.2659], ["As", 0.125, 0.375, 0.2215], ["As", 0.375, 0.125, 0.2215], ["As", 0.125, 0.875, 0.2215], ["As", 0.375, 0.625, 0.2215], ["As", 0.625, 0.375, 0.2215], ["As", 0.875, 0.125, 0.2215], ["As", 0.625, 0.875, 0.2215], ["As", 0.875, 0.625, 0.2215], ["Ga", 0.0, 0.25, 0.1772], ["Ga", 0.25, 0.0, 0.1772], ["Ga", 0.0, 0.75, 0.1772], ["Ga", 0.25, 0.5, 0.1772], ["Ga", 0.5, 0.25, 0.1772], ["Ga", 0.75, 0.0, 0.1772], ["Ga", 0.5, 0.75, 0.1772], ["Ga", 0.75, 0.5, 0.1772], ["As", 0.125, 0.125, 0.1329], ["As", 0.375, 0.375, 0.1329], ["As", 0.125, 0.625, 0.1329], ["As", 0.375, 0.875, 0.1329], ["As", 0.625, 0.125, 0.1329], ["As", 0.875, 0.375, 0.1329], ["As", 0.625, 0.625, 0.1329], ["As", 0.875, 0.875, 0.1329], ["Ga", 0.0076, 0.9978, 0.0894], ["Ga", 0.2436, 0.2538, 0.0891], ["Ga", 0.0016, 0.5024, 0.0882], ["Ga", 0.2552, 0.7444, 0.0857], ["Ga", 0.5024, 0.998, 0.0899], ["Ga", 0.7475, 0.2518, 0.0894], ["Ga", 0.5024, 0.4987, 0.086], ["Ga", 0.7525, 0.7467, 0.0892], ["As", 0.1303, 0.3842, 0.0407], ["As", 0.3666, 0.1199, 0.0489], ["As", 0.1256, 0.8717, 0.0418], ["As", 0.3882, 0.6241, 0.0365], ["As", 0.6248, 0.3669, 0.0408], ["As", 0.8891, 0.1379, 0.0492], ["As", 0.638, 0.8829, 0.0455], ["As", 0.8715, 0.6196, 0.0441], ["Ga", 0.979, 0.2812, 0.0007], ["Ga", 0.2792, 0.9743, 0.0025], ["Ga", 0.9751, 0.7653, 0.0016], ["Ga", 0.2779, 0.4773, 0.993], ["Ga", 0.4791, 0.2426, 0.0036], ["Ga", 0.7845, 0.0012, 0.007], ["Ga", 0.5192, 0.7682, 0.9973], ["Ga", 0.7574, 0.4884, 0.9967], ["O", 0.7226, 0.6485, 0.6407], ["O", 0.4122, 0.8907, 0.879], ["O", 0.4654, 0.1643, 0.8672], ["O", 0.5715, 0.8077, 0.9426], ["O", 0.0341, 0.6808, 0.9597], ["Si", 0.8985, 0.4893, 0.8695], ["O", 0.3442, 0.538, 0.6407], ["O", 0.3003, 0.0418, 0.8035], ["O", 0.2236, 0.9413, 0.6359], ["O", 0.6407, 0.0462, 0.5405], ["O", 0.4329, 0.9469, 0.5883], ["Hf", 0.9404, 0.0309, 0.5477], ["O", 0.9485, 0.0623, 0.6636], ["Hf", 0.0199, 0.0943, 0.7263], ["O", 0.7057, 0.5999, 0.7746], ["O", 0.0267, 0.1961, 0.5588], ["Hf", 0.7239, 0.1371, 0.7624], ["O", 0.2855, 0.2567, 0.5809], ["O", 0.8646, 0.1488, 0.5089], ["Hf", 0.1805, 0.7078, 0.8301], ["O", 0.773, 0.5445, 0.8835], ["O", 0.0904, 0.9445, 0.6928], ["O", 0.617, 0.0912, 0.628], ["Hf", 0.5458, 0.0308, 0.6863], ["Hf", 0.4332, 0.5395, 0.8449], ["O", 0.4614, 0.4273, 0.8881], ["O", 0.7863, 0.4087, 0.5613], ["O", 0.1964, 0.1207, 0.7248], ["O", 0.8698, 0.8795, 0.9809], ["O", 0.9001, 0.1092, 0.8819], ["O", 0.7248, 0.3501, 0.6615], ["O", 0.4116, 0.8913, 0.9863], ["O", 0.9542, 0.6695, 0.5729], ["Si", 0.5114, 0.8352, 0.7524], ["O", 0.0186, 0.5032, 0.7295], ["Hf", 0.8149, 0.1654, 0.6492], ["O", 0.8639, 0.0068, 0.7467], ["Hf", 0.7157, 0.4982, 0.612], ["O", 0.615, 0.1449, 0.4653], ["O", 0.5868, 0.4915, 0.7139], ["O", 0.3853, 0.3581, 0.9753], ["Hf", 0.9115, 0.3149, 0.5266], ["Si", 0.2081, 0.5394, 0.6533], ["O", 0.087, 0.6671, 0.474], ["O", 0.9135, 0.5182, 0.6331], ["O", 0.0143, 0.2054, 0.9506], ["O", 0.5146, 0.8615, 0.8033], ["O", 0.0435, 0.4361, 0.5717], ["Hf", 0.395, 0.363, 0.5336], ["Hf", 0.4348, 0.1482, 0.8004], ["O", 0.149, 0.6825, 0.8879], ["Si", 0.2323, 0.3832, 0.8036], ["O", 0.8832, 0.7413, 0.7414], ["O", 0.1452, 0.1316, 0.6324], ["Hf", 0.9501, 0.7452, 0.5102], ["Si", 0.1499, 0.5505, 0.7408], ["O", 0.5069, 0.6946, 0.745], ["O", 0.8299, 0.8532, 0.6532], ["O", 0.0431, 0.955, 0.9258], ["Si", 0.1658, 0.0162, 0.8179], ["O", 0.533, 0.4598, 0.5006], ["O", 0.6783, 0.2953, 0.7434], ["O", 0.3056, 0.329, 0.4856], ["O", 0.5046, 0.5029, 0.7921], ["O", 0.0009, 0.5175, 0.9032], ["Hf", 0.9834, 0.2064, 0.8336], ["O", 0.6864, 0.5987, 0.9638], ["O", 0.2079, 0.5258, 0.945], ["Si", 0.1911, 0.9854, 0.4981], ["O", 0.6335, 0.8921, 0.7326], ["Si", 0.5767, 0.5726, 0.7561], ["Hf", 0.1168, 0.2858, 0.6011], ["Hf", 0.8755, 0.9506, 0.9201], ["Hf", 0.4729, 0.9667, 0.9311], ["Hf", 0.6887, 0.6832, 0.91], ["O", 0.5028, 0.2242, 0.5374], ["O", 0.1507, 0.8756, 0.8226], ["O", 0.224, 0.0232, 0.5454], ["Hf", 0.4023, 0.2822, 0.9161], ["O", 0.5436, 0.4821, 0.605], ["O", 0.2052, 0.6041, 0.6986], ["O", 0.8567, 0.2046, 0.7942], ["O", 0.7158, 0.0954, 0.6975], ["O", 0.403, 0.9052, 0.7299], ["O", 0.0591, 0.0733, 0.7899], ["Hf", 0.8336, 0.2359, 0.9222], ["O", 0.256, 0.8668, 0.4828], ["O", 0.6786, 0.2373, 0.8928], ["O", 0.1109, 0.3193, 0.816], ["O", 0.6484, 0.6272, 0.4623], ["O", 0.8167, 0.4677, 0.7181], ["O", 0.4897, 0.1526, 0.9528], ["O", 0.0418, 0.9427, 0.4995], ["Hf", 0.3043, 0.0661, 0.5978], ["Hf", 0.9552, 0.3978, 0.6804], ["Hf", 0.1394, 0.1041, 0.9219], ["O", 0.4512, 0.0249, 0.4919], ["O", 0.8068, 0.0683, 0.5936], ["O", 0.7146, 0.6243, 0.5626], ["Hf", 0.7103, 0.5179, 0.5113], ["O", 0.2416, 0.2488, 0.9084], ["O", 0.1778, 0.097, 0.4671], ["Si", 0.0108, 0.556, 0.5973], ["O", 0.6204, 0.009, 0.8952], ["O", 0.3886, 0.0845, 0.6637], ["O", 0.1241, 0.6494, 0.7755], ["O", 0.6469, 0.874, 0.5929], ["O", 0.2812, 0.0271, 0.9464], ["Si", 0.4285, 0.567, 0.6005], ["O", 0.7889, 0.0829, 0.9547], ["O", 0.1316, 0.0922, 0.8595], ["O", 0.3475, 0.2966, 0.8037], ["O", 0.523, 0.8716, 0.6594], ["O", 0.8655, 0.6029, 0.494], ["O", 0.4655, 0.7083, 0.6004], ["O", 0.5451, 0.6901, 0.8645], ["O", 0.9357, 0.2444, 0.7109], ["O", 0.8467, 0.3586, 0.972], ["O", 0.2259, 0.4396, 0.7566], ["Si", 0.6695, 0.0212, 0.5881], ["O", 0.3575, 0.5211, 0.5601], ["Si", 0.5054, 0.8421, 0.6107], ["O", 0.2619, 0.5012, 0.8328], ["Si", 0.6093, 0.1314, 0.8701], ["O", 0.8064, 0.8027, 0.8981], ["Hf", 0.2714, 0.9891, 0.6972], ["O", 0.7723, 0.3637, 0.4839], ["O", 0.1289, 0.6101, 0.6195], ["O", 0.8682, 0.8309, 0.4607], ["O", 0.522, 0.111, 0.7468], ["O", 0.356, 0.712, 0.8297], ["Hf", 0.7985, 0.7609, 0.6011], ["Hf", 0.8069, 0.8704, 0.7131], ["O", 0.9402, 0.2821, 0.6308], ["Si", 0.5487, 0.1146, 0.5106], ["Si", 0.4629, 0.8, 0.8456], ["Hf", 0.8767, 0.5823, 0.7646], ["O", 0.0086, 0.3962, 0.487], ["O", 0.6259, 0.1205, 0.8186], ["O", 0.8566, 0.8624, 0.5469], ["O", 0.1361, 0.4102, 0.6566], ["Si", 0.6932, 0.3964, 0.7095], ["O", 0.0217, 0.9549, 0.5977], ["O", 0.9284, 0.5372, 0.8223], ["Si", 0.0988, 0.6008, 0.926], ["Si", 0.0764, 0.9974, 0.6413], ["O", 0.9005, 0.3412, 0.8713]]}, "definitions": "The barrier for holes is the channel's valence edge less the insulator's, and that for electrons is the insulator's conduction edge less the channel's. By our own rule, the glass's valence edge passes over one filled level for every 20 anions, which in oxides usually puts it 0.2 to 0.7 eV under the highest, and with nitrogen can put it further. Its conduction edge passes over up to as many empty levels that are spread over fewer than ten atoms.", "run_times": ["r²SCAN and HSE06 on the channel's crystal in our DFT code (8 atoms): 46 s on 16 vCPUs (Intel Xeon).", "melt, quench and vibrations of the glass with PET-MAD, 6 runs (105 atoms): 1,187 to 1,259 s each on 4 vCPUs (Intel Xeon).", "r²SCAN relaxation of the glass in our DFT code, 6 runs (105 atoms): 178 to 429 s each on 16 vCPUs (AMD EPYC, Intel Xeon).", "levels of the glass in our DFT code, once with HSE06 and twice with dielectric-dependent PBE0, 6 runs (105 atoms): 356 to 573 s each on 16 vCPUs (AMD EPYC, Intel Xeon).", "melt and quench of the insulator on the channel with PET-MAD, 10 runs (235 atoms): 519 to 1,441 s each on 16 vCPUs (AMD EPYC, Intel Xeon).", "r²SCAN relaxation of the stack in our DFT code, 10 runs (235 atoms): 245 to 468 s each on 16 vCPUs (AMD EPYC, Intel Xeon)."]}